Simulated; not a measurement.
{"formula": "La3Cd2Sb3O14", "space_group": "R-3m", "property": "relaxed structure and formation energy", "method": {"name": "r²SCAN", "program": "dft", "known_error": "On oxides and halides in our tests, it missed measured formation enthalpies by 0.07 eV per atom and volumes by 1% on average. Its competing phases and elements may have used any of our builds. Put on one zero, their energies agreed within 0.13 meV per atom in nine of ten, but about one magnetic run in fifty ended in another state."}, "notes": ["A learned potential took the relaxation's first steps, and DFT finished it. No distortion of lower symmetry was looked for, except any that an order of spins or orbitals brings, so the crystal may be unstable against one.", "The values with spin–orbit coupling rest on a further run, with no atom moved. All the others leave it out.", "The hull is built from a list of measured and predicted phases of these elements, in the same method. Most of those were relaxed by a learned potential and then loosely by DFT, which in a few left the potential's cell as it was.", "A label such as Cd1 counts that element's sites, in the structure's order.", "Our list of phases has no other structure of this formula, so none was compared.", "The gap in r²SCAN is typically 20 to 30% too narrow, by our tests."], "structure": {"cell": {"a": 7.631, "c": 17.996}, "sites": [["La", "9d", 0.5, 0, 0.5], ["Cd", "3a", 0, 0, 0], ["Cd", "3b", 0, 0, 0.5], ["Sb", "9e", 0.5, 0, 0], ["O", "6c", 0, 0, 0.1178], ["O", "18h", 0.1303, 0.8697, 0.6824], ["O", "18h", 0.1531, 0.8469, 0.441]], "relaxed_in": "r²SCAN", "before_relaxation": {"source": "a guess, made by putting other elements into another crystal's structure, and relaxing or resizing it with learned potentials", "space_group": "R-3m", "cell": {"a": 7.627, "c": 18.016}, "sites": [["La", "9d", 0.5, 0, 0.5], ["Cd", "3a", 0, 0, 0], ["Cd", "3b", 0, 0, 0.5], ["Sb", "9e", 0.5, 0, 0], ["O", "6c", 0, 0, 0.1171], ["O", "18h", 0.1307, 0.8693, 0.683], ["O", "18h", 0.1525, 0.8475, 0.441]]}}, "values": {"formation_energy_eV_per_atom": -2.389, "energy_above_hull_meV_per_atom": 0, "cohesive_energy_eV_per_atom": 5.18, "band_gap_eV": 2.74, "gap_is_direct": true, "least_direct_gap_eV": 2.74, "density_g_per_cm3": 6.76, "volume_Å3_per_atom": 13.75, "magnetic_order": "none", "formation_energy_with_spin_orbit_eV_per_atom": -2.383, "band_gap_with_spin_orbit_eV": 2.73, "least_direct_gap_with_spin_orbit_eV": 2.73, "dimensions_of_bonding": 3, "is_polar": false, "nearest_neighbours_Å": {"Sb–O": 1.95, "Cd–O": 2.12, "La–O": 2.37}, "neighbours": {"La": "8 O (2 at 2.37, 4 at 2.53 and 2 at 2.76 Å) [distorted LaO₈ cube]", "Cd1": "8 O (2 at 2.12 and 6 at 2.70 Å, the nearest two 180° apart) [distorted CdO₈ hexagonal bipyramid]", "Cd2": "6 O at 2.29 Å [CdO₆ octahedron, angles 80 to 100°]", "Sb": "6 O (2 at 1.95 and 4 at 2.03 Å) [SbO₆ octahedron, angles 85 to 95°]", "O1": "1 Cd at 2.12 Å and 3 La at 2.37 Å", "O2": "2 Sb at 2.03 Å (141° apart), 1 Cd at 2.70 Å and 1 La at 2.76 Å", "O3": "1 Sb at 1.95 Å, 1 Cd at 2.29 Å and 2 La at 2.53 Å"}, "shortest_distances_of_other_pairs_Å": {"La–Cd": 3.72, "La–Sb": 3.72, "Cd–Sb": 3.72, "La–La": 3.82, "Sb–Sb": 3.82}, "lowest_mixture_of_other_formulas": [{"formula": "Cd2Sb2O7", "space_group": "Fd-3m", "share_of_atoms": 0.5, "formation_energy_eV_per_atom": -1.547, "structure_is_from": "the Materials Project"}, {"formula": "La3SbO7", "space_group": "Cmcm", "share_of_atoms": 0.5, "formation_energy_eV_per_atom": -3.158, "structure_is_from": "the Materials Project"}], "energy_above_that_mixture_meV_per_atom": -36}, "notes_on_the_results": {"notes": ["Through its 8 O, La shares edges with 4 La, 4 Cd and 4 Sb. Through its 8 O, Cd1 shares edges with 6 La and 6 Sb. Through its 6 O, Cd2 shares edges with 6 La, and corners with 6 Sb. Through its 6 O, Sb shares edges with 4 La and 2 Cd, and corners with 2 Cd and 4 Sb (Sb–O–Sb 141°).", "The formation energy is relative to double hcp La, hcp Cd, rhombohedral Sb and O₂ molecules.", "The relaxed crystal is itself among the listed phases, one built by analogy with a form of La₃Mg₂Sb₃O₁₄.", "No moments survive from a start with parallel spins.", "The band gap is direct, at Γ."]}, "run_times": {"relaxation_and_ground_state": ["The learned potential PET-MAD, first guess at the structure, which DFT may not use (22 atoms): 14 s on 4 vCPUs (AMD EPYC).", "r²SCAN single point, 3 runs (22 atoms): from 13 s (3×3×3 k-mesh) to 30 s (5×5×5 k-mesh) on 4 vCPUs (Intel Xeon), summing to 66 s.", "r²SCAN relaxation (22 atoms, 3×3×3 k-mesh, 4 steps): 21 s on 4 vCPUs (Intel Xeon).", "r²SCAN single point with band energies (22 atoms, 3×3×3 k-mesh, bands at 32 k-points): 11 s on 16 vCPUs (Intel Xeon).", "r²SCAN single point with band energies (22 atoms, 3×3×3 k-mesh, bands at 3 k-points): 15 s on 4 vCPUs (Intel Xeon).", "r²SCAN+SOC single point with band energies (22 atoms, 3×3×3 k-mesh, bands at 7 k-points): 7 s on 16 vCPUs (AMD EPYC).", "Together these used 13 vCPU-minutes."]}}